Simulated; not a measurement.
{"material": "NiAl(110) on HfO₂(110) (polar orthorhombic hafnia structure)", "family": "metal films on oxides and halides", "design": {"metal": "NiAl(110)", "substrate": "o-HfO2(110)"}, "interface": "NiAl(110) on HfO₂(110) (polar orthorhombic hafnia structure)", "metal_structure": "caesium chloride", "model": "A clean film on a clean face, at 0 K. It is strained to a common cell with at least six of its atoms to a layer, and never to a smaller one or a multiple of that, even where the two lattices match, so it usually meets the face at many different sites. The work of adhesion is the work to part them, or twice the metal's surface energy if that is less. The contact angle follows from it by the Young–Dupré equation.", "method": "r²SCAN+rVV10 with PAW at 450 eV, in the DFT code. The learned potential PET-MAD searched for the face's reconstruction and the film's placing, and DFT relaxed the lowest that it found, with the ceramic's lower half held and the film's outer layers rigid. There is no dipole correction. Each material's crystal and surface energy, and an insulator's band edges, were calculated once beforehand, and aren't among this design's timed runs.", "check_against_measurements": {"summary": "The work of adhesion was compared with published wetting, mostly read at second hand (Harding 1970, Ogino 1973, Li 1992, Gladkikh 2015, and others). Nearly all is of liquid drops, whose works were divided by 0.78, the median ratio of the liquids' measured tensions to the calculated surface energies. On 46 pairs, changes were 0.73 J/m² off, against 0.84 for predicting none, but changes of substrate alone were no better than predicting none, and Fe, Co and Ni on silica came out about 1 J/m² too low. So the least change is supported only for a change of metal. A single contact angle, fitted to all pairs, does better, at 0.60. Pairs that reacted in the laboratory were left out, though some are allowed here, such as Ti on MgO. The angle was not scored, and the height and the barrier are unchecked. Three pairs that were found later, on Y₂O₃ and BaTiO₃, were missed by 0.4 to 0.6 J/m², and leave those figures nearly as they are. Only 16 of the listed crystals were compared, so the rest are unchecked, as are films of Sb, Bi and compounds.", "properties": {"work of adhesion": {"bar": "missed, with an error in a change of 0.73 J/m² where at most 0.45 was allowed, and 73% of signs right where 80% were needed", "least_change_taken_as_resolved": "0.8 J/m²"}}, "failed": {"a work of adhesion's change between two substrates": "an error in a change of 0.68 J/m², against a bar of 0.45 and 0.60 for predicting no change"}}, "known_limit": "The work to part is the strained film's, while the metal's surface energy is the unstrained one. The contact angle, the cap on the work of adhesion and any interface energy therefore mix the two, and may be biased where the strain changes the film's area by over 5%, as it does in this cell. The size of that bias wasn't calculated.", "warnings": ["The film is perfectly ordered, and none of its elements is let gather at a face. Its contact angle is only formal."], "work_of_adhesion_J_per_m2": 1.71, "work_to_part_J_per_m2": 1.71, "work_to_part_before_sides_relax_J_per_m2": 2.43, "work_to_part_by_PET_MAD_J_per_m2": 1.31, "given_back_as_sides_relax_J_per_m2": {"film": 0.27, "ceramic": 0.46}, "contact_angle_degrees": 98, "metal_surface_energy_J_per_m2": 2.0, "ceramic_surface_energy_mean_of_both_faces_J_per_m2": 2.02, "first_layer_above_highest_ceramic_atom_angstrom": 1.97, "first_layer_to_nearest_ceramic_atom": {"Al–O": {"least_angstrom": 1.86, "mean_angstrom": 2.32, "film_atoms": 3, "film_atoms_near_the_least": 2, "near_means_within_angstrom": 0.35}, "Al–Hf": {"least_angstrom": 2.88, "mean_angstrom": 3.13, "film_atoms": 3, "film_atoms_near_the_least": 2, "near_means_within_angstrom": 0.35}, "Ni–O": {"least_angstrom": 2.18, "mean_angstrom": 2.83, "film_atoms": 3, "film_atoms_near_the_least": 1, "near_means_within_angstrom": 0.35}, "Ni–Hf": {"least_angstrom": 2.54, "mean_angstrom": 2.95, "film_atoms": 3, "film_atoms_near_the_least": 1, "near_means_within_angstrom": 0.35}}, "in_the_top_angstrom_of_a_cell_of_the_bare_face": "4 O and 2 Hf", "area_angstrom2": 36.6, "film_principal_strains": [0.0357, 0.0194], "angle_as_laid_between_film_shortest_in_plane_bond_and_face_shortest_repeat_degrees": 0.0, "k_mesh": [5, 4, 1], "electron_barrier_with_HSE06_edges_eV": 2.29, "ceramic_HSE06_gap_on_its_mesh_eV": 6.14, "barrier_range_over_the_middle_atoms_eV": 0.46, "barrier_definition": "The bulk's HSE06 conduction edge, lined up on the electrostatic potential at the slab's middle atoms, less the slab's r²SCAN+rVV10 Fermi level. The range is the span of those atoms' line-ups. That span is between single sites of a thin, relaxed slab, and isn't the mean's error. In 173 test designs the innermost atoms alone moved the mean by at most about 0.25 eV.", "bulk_HSE06_and_r2SCAN_edges_seconds_on_16_CPUs": 103, "crystals": ["HfO₂ is indexed in Pca21, with a = 5.230 Å, b = 5.018 Å, c = 5.045 Å, as DFT relaxed it. It started from the Materials Project's entry mp-685097, which PET-MAD relaxed first.", "NiAl is indexed in Pm-3m, with a = 2.857 Å, as DFT relaxed it. It started from the Crystallography Open Database's entry 9008802, which PET-MAD relaxed first."], "structure_relaxed_by_PET_MAD": {"cell_angstrom": [[0.0, 5.045, 0.0], [-7.248, 0.0, 0.0], [0.0, 0.0, 28.469]], "elements": ["O", "O", "O", "Hf", "Hf", "O", "O", "Hf", "Hf", "O", "O", "O", "O", "O", "O", "Hf", "Hf", "O", "O", "Hf", "Hf", "O", "O", "O", "O", "O", "O", "Hf", "Hf", "O", "O", "Hf", "Hf", "O", "O", "O", "Al", "Al", "Al", "Ni", "Ni", "Ni", "Al", "Al", "Al", "Ni", "Ni", "Ni", "Al", "Al", "Al", "Ni", "Ni", "Ni", "Al", "Al", "Al", "Ni", "Ni", "Ni"], "positions_angstrom": [[-2.454, 1.201, 5.5], [-6.848, 3.395, 5.515], [-2.361, 3.814, 5.672], [-4.039, 0.007, 5.947], [-0.706, 4.972, 5.973], [-5.944, 0.827, 6.04], [-4.441, 3.233, 6.796], [-2.484, 2.509, 7.228], [-6.286, 2.542, 7.247], [-0.796, 1.267, 7.596], [-3.631, 0.718, 7.706], [-0.757, 3.81, 7.702], [-5.897, 1.255, 9.059], [-3.083, 3.217, 9.101], [-5.81, 3.787, 9.154], [-0.362, 0.016, 9.394], [-4.152, 5.023, 9.566], [-2.184, 0.693, 9.977], [-0.673, 3.229, 10.449], [-5.98, 2.516, 10.853], [-2.496, 2.512, 10.976], [-4.327, 1.251, 11.246], [-7.041, 0.715, 11.311], [-4.21, 3.776, 11.33], [-2.174, 1.238, 12.702], [-6.503, 3.208, 12.771], [-2.02, 3.779, 12.768], [-3.834, -0.039, 13.027], [-0.328, 4.983, 13.101], [-5.615, 0.632, 13.682], [-4.128, 3.246, 14.116], [-2.168, 2.468, 14.399], [-5.987, 2.404, 14.626], [-0.526, 1.219, 14.678], [-3.235, 0.797, 15.019], [-0.505, 3.669, 14.994], [-7.958, 3.426, 16.857], [-5.593, 4.882, 17.073], [-10.559, 6.363, 16.793], [-7.86, 5.98, 16.996], [-5.584, 2.375, 17.174], [-10.528, 3.801, 17.081], [-9.2, 4.902, 18.865], [-6.817, 6.54, 19.022], [-11.614, 3.198, 19.049], [-6.836, 4.016, 18.989], [-11.58, 5.725, 18.976], [-9.202, 2.354, 18.892], [-8.001, 3.19, 20.949], [-5.585, 4.871, 20.949], [-10.417, 6.553, 20.949], [-8.001, 5.712, 20.949], [-5.585, 2.349, 20.949], [-10.417, 4.031, 20.949], [-9.209, 4.871, 22.969], [-6.793, 6.553, 22.969], [-11.625, 3.19, 22.969], [-6.793, 4.03, 22.969], [-11.625, 5.712, 22.969], [-9.209, 2.349, 22.969]]}, "structure_relaxed_by_DFT": {"cell_angstrom": [[0.0, 5.045, 0.0], [-7.248, 0.0, 0.0], [0.0, 0.0, 28.469]], "elements": ["O", "O", "O", "Hf", "Hf", "O", "O", "Hf", "Hf", "O", "O", "O", "O", "O", "O", "Hf", "Hf", "O", "O", "Hf", "Hf", "O", "O", "O", "O", "O", "O", "Hf", "Hf", "O", "O", "Hf", "Hf", "O", "O", "O", "Al", "Al", "Al", "Ni", "Ni", "Ni", "Al", "Al", "Al", "Ni", "Ni", "Ni", "Al", "Al", "Al", "Ni", "Ni", "Ni", "Al", "Al", "Al", "Ni", "Ni", "Ni"], "positions_angstrom": [[-2.454, 1.201, 5.5], [-6.848, 3.395, 5.515], [-2.361, 3.814, 5.672], [-4.039, 0.007, 5.947], [-0.706, 4.972, 5.973], [-5.944, 0.827, 6.04], [-4.441, 3.233, 6.796], [-2.484, 2.509, 7.228], [-6.286, 2.542, 7.247], [-0.796, 1.267, 7.596], [-3.631, 0.718, 7.706], [-0.757, 3.81, 7.702], [-5.897, 1.255, 9.059], [-3.083, 3.217, 9.101], [-5.81, 3.787, 9.154], [-0.362, 0.016, 9.394], [-4.152, 5.023, 9.566], [-2.184, 0.693, 9.977], [-0.678, 3.209, 10.41], [-5.984, 2.519, 10.862], [-2.498, 2.52, 10.989], [-4.328, 1.257, 11.235], [-7.026, 0.691, 11.293], [-4.214, 3.782, 11.312], [-2.153, 1.247, 12.674], [-6.525, 3.193, 12.739], [-2.017, 3.786, 12.748], [-3.832, -0.028, 13.03], [-0.335, 4.987, 13.108], [-5.63, 0.61, 13.668], [-4.139, 3.218, 14.034], [-2.174, 2.48, 14.39], [-5.974, 2.393, 14.613], [-0.545, 1.213, 14.688], [-3.233, 0.786, 14.953], [-0.481, 3.669, 14.958], [-7.922, 3.474, 16.818], [-5.549, 4.864, 17.022], [-10.509, 6.283, 16.754], [-7.832, 6.046, 16.859], [-5.528, 2.36, 17.118], [-10.487, 3.718, 17.015], [-9.153, 4.892, 18.78], [-6.792, 6.52, 18.927], [-11.578, 3.175, 18.988], [-6.784, 3.991, 18.934], [-11.539, 5.704, 18.92], [-9.159, 2.338, 18.797], [-7.962, 3.169, 20.862], [-5.545, 4.851, 20.862], [-10.378, 6.532, 20.862], [-7.962, 5.692, 20.862], [-5.545, 2.328, 20.862], [-10.378, 4.01, 20.862], [-9.17, 4.851, 22.882], [-6.754, 6.532, 22.882], [-11.586, 3.169, 22.882], [-6.753, 4.01, 22.882], [-11.586, 5.692, 22.882], [-9.17, 2.328, 22.882]]}, "run_times": ["search of a film's placings with PET-MAD (60 atoms): 69 s on 16 vCPUs (AMD EPYC).", "r²SCAN+rVV10 relaxation of a slab, 5 runs (24 to 60 atoms): 47 to 423 s each on 16 vCPUs (AMD EPYC, Intel Xeon).", "r²SCAN+rVV10 levels of a slab (60 atoms): 53 s on 16 vCPUs (AMD EPYC)."]}